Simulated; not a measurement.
{"formula": "YZn5Ga2", "space_group": "Immm", "property": "optical response and colour of a metal", "method": {"name": "r²SCAN", "program": "dft", "known_error": "In our tests on 21 metals, its reflectance near 633 nm missed the measured one by 4 percentage points in the median, but by 19 to 28 in copper, TiN and AuAl₂, and in an earlier test by 38 in VN."}, "notes": ["The spectrum is that of independent particles, without local fields or spin–orbit coupling. The free electrons' damping isn't calculated, but taken as 0.1 eV. The transitions between bands are smeared by 0.1 eV, and their lifetimes, which would smooth peaks and dips, are left out.", "A reflectance is a flat surface's at normal incidence, and the colour is that of its mirror reflection in daylight. They and ε are means over polarisations. The film is free-standing and has that mean ε, and the sunlight is AM1.5G. The sphere is far smaller than the wavelength, and a value for a range is a mean over photon energy. The dip is the lowest clear local minimum from 390 to 750 nm, and its place is only rough.", "The lowest plasmon is taken as the first energy at which ε₁ rises through zero with an ε₂ under 2, or under 5 if that zero is sharp. The strongest peak of energy loss can lie far higher. Over 8 eV ε₁ often grazes zero, so the plasmon can be many eV wide, and another zero could have counted. Its energy hasn't been tested against measurement."], "values": {"unscreened_plasma_energy_of_free_electrons_eV": 5.04, "least_unscreened_plasma_energy_over_polarisations_eV": 4.69, "polarisation_of_plasmon_and_onset": "along a", "lowest_plasmon_eV": 13.28, "interband_onset_eV": null, "reflectance_percent": {"450 nm": 61, "550 nm": 59, "633 nm": 59, "650 nm": 59}, "permittivity_at_633_nm": {"ε1": -0.72, "ε2": 27}, "dip_in_reflectance": {"wavelength_nm": 580, "reflectance_percent": 58}, "interband_ε2": {"0.5 eV": 60, "0.75 eV": 36, "1 eV": 34, "1.25 eV": 38, "1.5 eV": 33, "2 eV": 26, "3 eV": 23, "5 eV": 6.4}, "plasmonic_quality_−ε1/ε2_at_633_nm": 0.03, "colour_CIELAB": {"L*": 81, "a*": 1, "b*": -2, "C*": 2}, "sunlight_absorbed_by_an_opaque_piece_percent": 37, "daylight_through_a_10_nm_film_percent": 16, "width_of_hyperbolic_range_eV": 0.0, "absorption_of_a_small_sphere_in_water_um2_per_um3": {"400 to 700 nm": 10, "700 to 1350 nm": 4.1}, "mean_interband_ε2_from_800_to_2500_nm": 38}, "structure": {"cell": {"a": 3.958, "b": 7.093, "c": 9.625}, "sites": [["Y", "2a", 0, 0, 0], ["Zn", "2d", 0.5, 0, 0.5], ["Zn", "8l", 0, 0.1828, 0.3639], ["Ga", "4j", 0.5, 0, 0.2417]], "relaxed_in": "r²SCAN", "starting_structure": "a calculated one from the Alexandria database"}, "ground_state": {"method": "r²SCAN", "program": "dft", "energy_above_hull_meV_per_atom": 63, "magnetic_order": "none"}, "notes_on_the_results": {"notes": ["The free electrons' plasma energy is 5.04 eV (5.6 along a, 4.8 along b and 4.7 along c). The plasmon is given for light polarised along a, where the crystal conducts best. That polarisation's ε₁ first rises through zero at 1.12 eV, but with an ε₂ of 35 that is too damped to count as a plasmon. The lowest zero that is sharp, or has little loss, is the plasmon at 13.28 eV.", "For light polarised along a, the ε₂ of the transitions between bands is already over 1 at 0.3 eV, the lowest energy that is looked at, so no onset is given. A clear window, in which it stays under 1 just above the plasmon, is looked for only where the plasmon lies under 5 eV.", "At 633 nm, by axis, ε is −2.2 + 24i along a, −1.4 + 28i along b and 1.5 + 29i along c.", "The absorption of a small sphere of it in water has no strong, clear peak between 0.5 and 5 eV, but rises to 55 μm² per μm³ by 5 eV. The sphere's plasmon needs ε₁ near −3.5 and a small ε₂.", "From 1.20 eV to 1.69 eV, ε₁ is negative for one polarisation and positive for another, and that is the widest of several such stretches. But to count as hyperbolic it has to be larger in size than ε₂ in both, and no such range is 0.05 eV wide. Within that stretch it comes nearest at 1.40 eV, where ε is −4.2 + 35i along a, 4.6 + 34i along b and −5.2 + 39i along c."]}, "run_times": {"this_property": ["r²SCAN single point with independent-particle optics (8 atoms, 540 k-points, 270-point k-mesh for the optics, 96 bands, k·p interpolation between the k-points): 77 s on 4 vCPUs (AMD EPYC)."]}}